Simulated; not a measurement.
{"material": "amorphous Ni₅₅P₂₃Ta₁₇W₅", "nominal_atomic_percent": {"Ni": 55.0, "P": 23.0, "Ta": 17.0, "W": 5.0}, "how_its_cells_were_made": "The learned potential PET-MAD-S 1.6 cooled 6 melts of about 100 atoms (starting temperature 2000 to 2200 K) at 22 to 24 K/ps, with its pressure corrected to DFT's, to 45% of their starting temperature, and then to 300 K in a few ps. VASP, in r²SCAN at one k-point, without spin, then relaxed each glass's atoms and volume at 0 K. So fast a quench leaves more disorder than a real glass has, and the composition may really crystallise or unmix.", "cell": "Number 4 of 6. One cell's values scatter about the glass's.", "atoms_in_the_cell": {"Ni": 55, "P": 23, "Ta": 17, "W": 5}, "structure": {"method": "A learned potential's quench, relaxed in r²SCAN by VASP.", "cubic_cell_side_angstrom": 10.737, "positions_angstrom": {"Ni": [[3.39, 3.99, 0.17], [0.1, 10.72, 3.44], [3.86, 6.1, 3.54], [9.05, 8.58, 7.76], [6.15, 8.93, 1.75], [4.13, 0.18, 4.39], [1.59, 7.15, 2.73], [5.87, 9.25, 8.74], [0.69, 2.86, 7.37], [2.61, 4.13, 8.62], [5.82, 7.38, 10.5], [10.23, 3.45, 10.73], [0.17, 0.4, 7.87], [9.47, 8.95, 10.24], [7.99, 4.07, 1.0], [0.11, 1.35, 5.5], [2.86, 10.04, 0.16], [8.75, 3.64, 3.43], [1.72, 6.29, 7.95], [2.61, 4.1, 6.24], [6.54, 10.42, 3.53], [0.05, 6.83, 4.65], [1.63, 1.0, 1.43], [6.97, 2.58, 9.76], [3.97, 1.35, 10.36], [1.86, 7.94, 10.03], [4.76, 2.36, 3.3], [6.99, 5.49, 3.81], [3.57, 8.23, 7.73], [4.75, 0.08, 6.97], [10.7, 7.25, 0.85], [5.7, 6.23, 8.3], [5.11, 4.06, 9.36], [5.49, 2.7, 0.91], [0.42, 4.98, 6.04], [7.36, 1.72, 2.23], [1.47, 3.45, 1.55], [4.49, 8.65, 3.66], [4.2, 2.29, 5.67], [9.85, 8.36, 2.93], [4.06, 2.22, 8.13], [6.76, 2.97, 4.64], [10.54, 7.18, 9.12], [2.46, 9.88, 2.86], [7.56, 4.4, 8.13], [6.47, 0.35, 0.33], [2.62, 0.05, 8.41], [7.6, 8.26, 3.97], [1.7, 4.77, 3.87], [8.12, 6.65, 9.26], [9.34, 2.35, 8.63], [1.04, 8.84, 7.59], [5.05, 4.23, 6.88], [3.65, 6.22, 9.76], [10.35, 0.69, 10.52]], "P": [[5.94, 1.02, 5.13], [1.04, 8.74, 4.04], [8.91, 6.47, 3.69], [5.79, 7.13, 2.97], [0.87, 9.9, 9.55], [3.38, 2.34, 1.55], [2.39, 1.66, 6.82], [6.51, 3.68, 2.62], [3.74, 5.91, 7.32], [7.3, 8.97, 10.61], [10.72, 7.09, 6.88], [4.04, 8.54, 9.79], [9.54, 5.6, 10.66], [6.93, 4.63, 5.99], [5.59, 0.76, 8.98], [6.81, 5.13, 10.09], [8.51, 1.77, 0.24], [2.62, 5.4, 1.76], [9.0, 0.87, 6.86], [3.77, 4.08, 4.43], [4.23, 9.06, 5.82], [7.04, 7.72, 7.52], [0.03, 3.38, 4.44]], "Ta": [[1.53, 2.22, 9.71], [6.75, 2.11, 7.22], [2.12, 1.88, 3.85], [3.56, 7.82, 1.36], [8.51, 1.03, 4.41], [8.61, 10.15, 1.76], [8.13, 0.02, 9.03], [8.0, 6.94, 1.38], [7.12, 9.74, 6.15], [2.49, 7.14, 5.48], [10.15, 2.02, 2.13], [10.15, 4.82, 8.29], [10.47, 5.15, 2.27], [5.33, 5.33, 1.28], [9.95, 9.43, 5.6], [5.5, 6.87, 5.65], [4.51, 0.1, 1.88]], "W": [[0.62, 9.47, 1.22], [9.04, 3.33, 6.14], [2.0, 10.28, 5.66], [8.52, 6.42, 6.11], [1.31, 5.38, 10.42]]}}, "density": {"method": "The volume that VASP's r²SCAN gave after the learned potential's quench.", "known_error": "Against 31 measured amorphous metals it was 3% high on average, and its root-mean-square error in a change was 9%.", "g_per_cm3": 10.6}, "resistivity": {"method": "Calculated by the Kubo–Greenwood formula, in r²SCAN without spin, by our plane-wave PAW DFT code, at 500 eV on a shifted 3×3×3 mesh. The formula's delta function is broadened to a half-width of 0.1 eV at 1/e of its height. The conductivity is averaged over the axes. The structure is VASP's relaxed one, with no thermal motion, so the temperature enters only by the Fermi function. Spin–orbit coupling, localisation beyond the cell, and a real sample's impurities, voids and surfaces are left out.", "known_error": "It narrowly missed our bar on 93 measured amorphous metals with under 40% of Mn, Fe and Co. It was about 10% low on average, and the root-mean-square error of the logarithm was 26% (32% among films), against 53% for one constant. By a split made afterwards, the 71 that are based on transition metals give 21% against 28%, with 83% of clearly different pairs in the right order, where our bar is 85%. All ten that measure over 300 µΩ cm came out at 0.4 to 0.7 of that. Only one of the 93 held nitrogen, and none was a boride or phosphide of an early transition metal.", "at_300_k_microohm_cm": 199.0, "at_other_broadenings_microohm_cm": {"0.05 eV": 192.0, "0.2 eV": 195.0, "0.4 eV": 190.0}, "notes_on_the_results": {"cautions": ["Among the checked alloys that were calculated at 100 to 200 µΩ cm, one constant did as well as this method (22%), so a small difference from another such alloy may not be real."]}}, "density_of_states": {"method": "Our sums over the same levels, in r²SCAN without spin, by our plane-wave PAW DFT code, each broadened by exp(−x²/s²) with s = 0.15 eV, and counting both spins.", "known_error": "It wasn't checked against measurements. A measured Sommerfeld coefficient is larger than the bare one, by the electrons' coupling to vibrations and spins.", "at_the_fermi_level_per_ev_and_atom": 0.62}, "run_times": ["r²SCAN ground state and Kubo–Greenwood sums in our DFT code (100 atoms): 220 s on 16 vCPUs (AMD EPYC)."]}